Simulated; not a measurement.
{"material": "amorphous SiO₂/largely crystalline HfO₂ with an oxide layer of 75% Tl and 25% La", "family": "dipole layers between amorphous silica and largely crystalline hafnia", "design": {"dopant": "Tl", "codopant": "La", "share": 25}, "added_cations_1e14_per_cm2": {"La": 1.81, "Tl": 5.44}, "method": "Learned potentials made this structure. NEP89 quenched the two films, and PET-MAD relaxed them, and then, with every mass set to 25 u, melted the middle of the stack at 5000 K, held it at 3200 K for 4.5 ps, cooled it to 1400 K in 9 ps and then to 100 K, and relaxed it. r²SCAN at 500 eV (PAW, Γ point, dipole correction) then relaxed it for up to 12 steps, towards 0.12 eV/Å. Atoms tagged 0 stayed where the potentials put them, and those tagged 2 moved as one body. The undoped stacks' and crystalline oxides' values were calculated beforehand in the DFT code, with the same PAW files. A threshold shift is the vacuum step of a blank, which is the same stack with a layer of HfO₂, less this stack's.", "check_against_measurements": "This method missed its check: for six elements, differences between mean shifts were 0.32 V off, where 0.25 was allowed and predicting no change gives 0.44. That supports a large change's direction, and not its size. The other quantities are unchecked. No measured shift was compared for Tl.", "limits": "There is no silicon channel, gate metal or fixed charge, and the layer was put at the interface by hand. The potentials have no explicit long-range electrostatics. PET-MAD's energies favour large dipoles more than r²SCAN's do, so it probably exaggerates differences between layers. The slab's free faces can set its gap. The melt's height is fixed by an assumed volume for each oxide, which the added thickness mostly repeats.", "note": "This is one small glass. Its step scatters from glass to glass by 0.6 to 1.2 V, depending on the layer, so only the mean of many is a prediction. A state's shares are as the DFT code divides it among the atoms, and another division would give other shares.", "zero_of_the_shifts": "The blank only adds HfO₂ to HfO₂, which should shift nothing, yet its vacuum step lies 0.26 ± 0.05 V from that of the stack with no layer, for an unknown cause. So the zero of these shifts is unsure by about that much, and those from the blank were mostly more negative than the measured ones.", "threshold_shift_of_all_cells_V": {"mean": -1.09, "standard_error": 0.087, "cells": 125, "mean_from_the_stack_with_no_layer": -0.82}, "r2SCAN": {"vacuum_step_hafnia_less_silica_eV": -0.602, "slab_gap_eV": 3.209, "highest_filled_state_shares": {"Si": 0.02, "O": 0.66, "Hf": 0.01, "Tl": 0.3, "La": 0.01}, "lowest_empty_state_shares": {"Si": 0.01, "O": 0.28, "Hf": 0.01, "Tl": 0.68, "La": 0.01}, "threshold_shift_V": -1.42, "largest_force_left_eV_per_angstrom": 0.102, "dopants": {"La": {"effective_coordination_number": 5.01, "oxygen_bond_angstrom": 2.403, "share_of_its_oxygens_on_Si": 0.6, "share_of_its_oxygens_on_Hf": 0.5}, "Tl": {"effective_coordination_number": 4.02, "oxygen_bond_angstrom": 2.717, "share_of_its_oxygens_on_Si": 0.67, "share_of_its_oxygens_on_Hf": 0.43}}, "Si_O_Si_bridges": 44, "oxygens_on_one_Si": 9, "O_O_bonds": 0}, "structure_from_the_learned_potentials": {"cell_angstrom": [10.5, 10.5, 29.0], "elements": "Si O Si O Si O Si Si O O O Si O Si O O O Si O O O O Si O Si O O O O Si O O O O O O Si Si Si Si Si O O O O O Si O O O O O O O O O Si O O O Si Si O O O Si O Si O O Si Si O O Hf Hf O O Hf O Hf O O O O Hf Hf O Hf O Hf O O Hf O O O O O Hf O Hf O O O O Hf O O O O Hf O O Hf O O Hf Hf O O Hf O Hf Hf O Hf O O O Hf O O O Hf O O O O O O Hf Hf O O Tl Tl O O O Tl O La Tl Tl O La Tl", "tags": "01010000111111011111110110011001001011101000011110000010000101001101001012122112212112211222111221112121111122121111221112221212122122122212122211111111111111", "positions_angstrom": [[3.743, 9.258, 7.2], [4.899, 4.396, 10.52], [0.996, 9.025, 6.358], [3.735, 2.037, 10.967], [5.669, 6.847, 7.366], [3.729, 0.395, 7.413], [1.188, 6.043, 6.039], [9.689, 3.949, 5.807], [8.353, 7.684, 10.736], [2.185, 0.46, 12.509], [5.772, 2.055, 14.794], [8.734, 0.801, 9.175], [0.474, 7.769, 9.947], [1.433, 4.255, 10.748], [6.398, 7.084, 8.791], [7.58, 0.39, 15.398], [3.195, 2.525, 13.614], [6.513, 0.739, 14.185], [0.099, 4.528, 9.882], [8.975, 9.716, 9.44], [7.392, 0.901, 12.793], [1.377, 2.916, 11.671], [3.985, 4.706, 6.16], [6.768, 2.838, 11.203], [2.609, 1.994, 12.228], [5.349, 4.508, 5.234], [6.988, 3.467, 7.068], [8.876, 1.495, 10.615], [10.286, 9.366, 11.788], [10.188, 5.199, 8.473], [9.614, 4.097, 7.435], [2.391, 8.07, 12.176], [8.946, 6.193, 8.757], [3.477, 3.138, 6.399], [3.658, 6.007, 13.37], [4.702, 2.614, 8.48], [6.283, 4.365, 11.362], [1.359, 8.206, 14.933], [4.019, 3.229, 9.844], [4.295, 1.884, 7.096], [8.058, 2.112, 11.891], [2.595, 9.152, 6.05], [4.532, 5.652, 7.41], [8.241, 4.316, 5.102], [0.747, 9.041, 7.969], [2.587, 3.965, 9.62], [2.259, 6.564, 12.841], [6.2, 4.815, 12.894], [2.944, 8.36, 15.383], [8.18, 1.117, 6.064], [0.695, 7.567, 5.692], [9.844, 1.242, 8.073], [0.072, 10.287, 5.87], [0.232, 5.026, 5.221], [1.93, 9.784, 10.459], [2.716, 5.594, 5.635], [6.854, 4.629, 5.916], [5.634, 1.477, 6.283], [7.288, 1.22, 8.474], [8.957, 3.062, 12.785], [9.772, 1.103, 6.422], [9.659, 8.649, 10.472], [5.046, 8.304, 6.863], [3.22, 8.6, 8.593], [7.304, 5.371, 10.611], [7.705, 6.608, 9.675], [6.85, 6.189, 6.426], [1.664, 8.742, 9.265], [0.929, 5.877, 7.65], [10.278, 2.436, 5.623], [1.439, 9.484, 12.157], [7.044, 1.832, 6.978], [1.521, 1.013, 16.202], [3.034, 3.044, 21.885], [5.484, 9.426, 18.699], [1.785, 6.536, 23.472], [5.888, 4.79, 23.895], [0.413, 8.337, 16.229], [2.633, 9.822, 19.812], [0.638, 4.787, 23.898], [1.785, 3.038, 23.472], [9.6, 1.344, 20.236], [8.283, 3.037, 21.886], [3.986, 1.05, 20.156], [9.441, 6.759, 18.098], [9.697, 8.286, 22.368], [7.035, 3.038, 23.472], [1.224, 6.765, 14.119], [10.452, 3.247, 19.75], [0.64, 8.287, 23.892], [4.447, 8.29, 22.367], [5.562, 10.04, 22.082], [4.318, 4.591, 20.193], [3.926, 7.335, 16.898], [1.526, 1.804, 19.236], [0.64, 1.288, 23.895], [8.282, 6.541, 21.885], [5.644, 8.319, 16.996], [2.058, 6.636, 17.774], [0.542, 7.889, 18.223], [3.081, 4.792, 23.844], [2.778, 6.16, 19.753], [0.311, 6.535, 22.082], [5.357, 10.125, 13.956], [5.288, 0.472, 17.18], [6.81, 0.5, 19.158], [8.548, 10.108, 19.713], [9.587, 8.353, 20.202], [0.313, 3.038, 22.081], [3.031, 10.038, 21.884], [9.956, 2.915, 17.882], [9.698, 4.786, 22.369], [1.693, 4.406, 19.724], [1.778, 7.919, 19.966], [7.034, 1.315, 17.213], [6.715, 3.25, 17.346], [8.332, 1.292, 23.843], [1.784, 10.037, 23.469], [0.342, 1.047, 17.707], [9.515, 4.912, 20.262], [7.041, 5.471, 18.857], [9.698, 1.289, 22.368], [5.889, 1.288, 23.897], [7.033, 6.539, 23.471], [5.377, 4.688, 18.143], [3.082, 8.288, 23.842], [3.224, 2.855, 19.66], [3.082, 1.29, 23.837], [4.42, 6.516, 18.688], [8.329, 4.79, 23.84], [4.447, 4.79, 22.368], [3.976, 3.233, 17.91], [8.333, 8.289, 23.844], [8.282, 10.04, 21.886], [8.281, 6.66, 19.727], [5.561, 3.039, 22.083], [3.032, 6.539, 21.885], [5.89, 8.291, 23.894], [3.423, 9.33, 18.008], [0.309, 10.037, 22.082], [7.193, 8.446, 19.357], [4.45, 1.288, 22.366], [7.036, 10.039, 23.473], [5.561, 6.54, 22.08], [1.053, 9.375, 13.862], [10.115, 1.151, 14.255], [9.012, 5.378, 13.102], [1.63, 5.527, 11.737], [8.918, 0.232, 17.726], [0.794, 9.866, 18.722], [4.766, 10.134, 10.902], [4.351, 8.678, 20.26], [4.68, 4.092, 14.485], [7.93, 8.294, 15.86], [5.587, 7.553, 13.112], [4.846, 5.583, 16.334], [3.628, 0.349, 15.561], [8.728, 4.701, 16.631]]}, "structure_after_r2SCAN": {"cell_angstrom": [10.5, 10.5, 29.0], "elements": "Si O Si O Si O Si Si O O O Si O Si O O O Si O O O O Si O Si O O O O Si O O O O O O Si Si Si Si Si O O O O O Si O O O O O O O O O Si O O O Si Si O O O Si O Si O O Si Si O O Hf Hf O O Hf O Hf O O O O Hf Hf O Hf O Hf O O Hf O O O O O Hf O Hf O O O O Hf O O O O Hf O O Hf O O Hf Hf O O Hf O Hf Hf O Hf O O O Hf O O O Hf O O O O O O Hf Hf O O Tl Tl O O O Tl O La Tl Tl O La Tl", "tags": "01010000111111011111110110011001001011101000011110000010000101001101001012122112212112211222111221112121111122121111221112221212122122122212122211111111111111", "positions_angstrom": [[3.743, 9.258, 7.2], [4.906, 4.413, 10.489], [0.996, 9.025, 6.358], [3.752, 2.071, 10.975], [5.669, 6.847, 7.366], [3.729, 0.395, 7.413], [1.188, 6.043, 6.039], [9.689, 3.949, 5.807], [8.356, 7.693, 10.726], [2.26, 0.432, 12.464], [5.665, 1.975, 14.503], [8.736, 0.793, 9.163], [0.477, 7.764, 9.929], [1.431, 4.217, 10.7], [6.398, 7.084, 8.791], [7.651, 0.487, 15.235], [3.059, 2.587, 13.581], [6.543, 0.7, 14.032], [0.086, 4.511, 9.866], [8.962, 9.708, 9.418], [7.393, 0.849, 12.625], [1.331, 2.848, 11.567], [3.985, 4.706, 6.16], [6.798, 2.834, 11.088], [2.581, 1.992, 12.188], [5.349, 4.508, 5.234], [6.988, 3.467, 7.068], [8.935, 1.515, 10.573], [10.296, 9.38, 11.756], [10.188, 5.199, 8.473], [9.614, 4.097, 7.435], [2.404, 8.047, 12.054], [8.946, 6.193, 8.757], [3.477, 3.138, 6.399], [3.702, 6.005, 13.259], [4.702, 2.614, 8.48], [6.3, 4.346, 11.315], [1.425, 8.175, 14.842], [4.021, 3.24, 9.835], [4.295, 1.884, 7.096], [8.068, 2.114, 11.817], [2.595, 9.152, 6.05], [4.532, 5.652, 7.41], [8.241, 4.316, 5.102], [0.747, 9.041, 7.969], [2.589, 3.956, 9.571], [2.294, 6.55, 12.744], [6.234, 4.756, 12.854], [3.011, 8.309, 15.262], [8.18, 1.117, 6.064], [0.695, 7.567, 5.692], [9.844, 1.242, 8.073], [0.072, 10.287, 5.87], [0.232, 5.026, 5.221], [1.894, 9.828, 10.412], [2.716, 5.594, 5.635], [6.854, 4.629, 5.916], [5.634, 1.477, 6.283], [7.288, 1.22, 8.474], [8.924, 3.057, 12.751], [9.772, 1.103, 6.422], [9.664, 8.652, 10.455], [5.046, 8.304, 6.863], [3.22, 8.6, 8.593], [7.313, 5.373, 10.589], [7.71, 6.616, 9.673], [6.85, 6.189, 6.426], [1.668, 8.745, 9.26], [0.929, 5.877, 7.65], [10.278, 2.436, 5.623], [1.466, 9.476, 12.1], [7.044, 1.832, 6.978], [1.617, 0.937, 16.041], [3.184, 2.953, 21.685], [5.629, 9.401, 18.564], [1.935, 6.445, 23.271], [6.038, 4.7, 23.695], [0.486, 8.311, 16.134], [2.749, 9.75, 19.638], [0.789, 4.696, 23.698], [1.936, 2.947, 23.271], [9.755, 1.247, 20.035], [8.433, 2.947, 21.685], [4.139, 0.964, 19.942], [9.557, 6.643, 17.915], [9.847, 8.195, 22.167], [7.185, 2.948, 23.272], [1.26, 6.745, 14.017], [10.58, 3.167, 19.558], [0.791, 8.196, 23.691], [4.598, 8.199, 22.167], [5.712, 9.949, 21.882], [4.465, 4.498, 19.986], [4.046, 7.311, 16.769], [1.661, 1.729, 19.035], [0.791, 1.198, 23.694], [8.432, 6.45, 21.684], [5.764, 8.29, 16.847], [2.172, 6.58, 17.628], [0.637, 7.805, 18.107], [3.232, 4.701, 23.643], [2.897, 6.083, 19.578], [0.461, 6.444, 21.882], [5.468, 9.994, 13.847], [5.451, 0.448, 17.044], [6.98, 0.446, 19.039], [8.7, 10.01, 19.533], [9.743, 8.239, 19.989], [0.463, 2.948, 21.881], [3.182, 9.947, 21.683], [10.05, 2.822, 17.7], [9.848, 4.696, 22.168], [1.827, 4.32, 19.551], [1.918, 7.851, 19.813], [7.193, 1.281, 17.118], [6.813, 3.195, 17.151], [8.482, 1.201, 23.643], [1.934, 9.946, 23.268], [0.451, 0.956, 17.541], [9.637, 4.824, 20.059], [7.169, 5.393, 18.638], [9.848, 1.198, 22.167], [6.04, 1.198, 23.696], [7.184, 6.448, 23.27], [5.477, 4.639, 17.976], [3.233, 8.198, 23.642], [3.353, 2.768, 19.456], [3.232, 1.199, 23.636], [4.538, 6.463, 18.538], [8.479, 4.699, 23.64], [4.598, 4.699, 22.168], [4.08, 3.173, 17.697], [8.483, 8.198, 23.643], [8.432, 9.949, 21.686], [8.396, 6.566, 19.537], [5.712, 2.948, 21.883], [3.183, 6.448, 21.684], [6.041, 8.2, 23.694], [3.555, 9.287, 17.835], [0.459, 9.947, 21.881], [7.332, 8.379, 19.183], [4.6, 1.198, 22.166], [7.186, 9.948, 23.272], [5.712, 6.45, 21.88], [1.103, 9.347, 13.784], [10.189, 1.161, 14.145], [9.04, 5.377, 13.058], [1.657, 5.481, 11.68], [9.038, 0.115, 17.534], [0.906, 9.795, 18.575], [4.884, 10.194, 10.958], [4.491, 8.605, 20.072], [4.651, 4.059, 14.406], [8.037, 8.346, 15.693], [5.646, 7.482, 12.919], [4.958, 5.565, 16.188], [3.74, 0.283, 15.461], [8.829, 4.659, 16.45]]}, "run_times": ["melt and quench of 2 cells with the learned potential PET-MAD, 64 runs (158 atoms): 2,806 to 4,915 s each on 4 vCPUs (AMD EPYC, Intel Xeon).", "r²SCAN relaxation, 125 runs (158 atoms): 82 to 870 s each on 16 vCPUs (AMD EPYC, Intel Xeon).", "HSE06 single point, 4 runs (158 atoms): 416 to 994 s each on 16 vCPUs (AMD EPYC, Intel Xeon)."]}